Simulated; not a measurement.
{"formula": "TiNbMoIr", "space_group": "F-43m", "property": "relaxed structure and formation energy", "method": {"name": "r²SCAN", "program": "dft", "known_error": "On alloys and other crystals with few anions or none in our tests, it missed measured formation enthalpies by 0.05 eV per atom and volumes by 1.5% on average. Its competing phases and elements may have used any of our builds. Put on one zero, their energies agreed within 0.13 meV per atom in nine of ten, but about one magnetic run in fifty ended in another state."}, "notes": ["A learned potential took the relaxation's first steps, and DFT finished it. No distortion of lower symmetry was looked for, except any that an order of spins or orbitals brings, so the crystal may be unstable against one.", "The values with spin–orbit coupling rest on a further run, with no atom moved. All the others leave it out.", "The hull is built from a list of measured and predicted phases of these elements, in the same method. Most of those were relaxed by a learned potential and then loosely by DFT, which in a few left the potential's cell as it was.", "In our tests the cohesive energies of 22 transition metals missed by 0.4 eV per atom on average, and a compound carries its elements' errors in proportion.", "The states at the Fermi level are averaged over about 0.1 eV.", "The formation energy is relative to ω-Ti (lower in r²SCAN than its usual form), bcc Nb, bcc Mo and fcc Ir.", "Our list of phases has no other structure of this formula, so none was compared."], "values": {"formation_energy_eV_per_atom": -0.579, "energy_above_hull_meV_per_atom": 0, "cohesive_energy_eV_per_atom": 6.55, "band_gap_eV": 0.0, "states_at_fermi_level_per_eV_per_atom": 0.3, "unenhanced_sommerfeld_coefficient_mJ_per_K2_per_mol_of_atoms": 0.71, "density_g_per_cm3": 11.34, "volume_Å3_per_atom": 15.7, "magnetic_order": "none", "formation_energy_with_spin_orbit_eV_per_atom": -0.585, "band_gap_with_spin_orbit_eV": 0.0, "states_at_fermi_level_with_spin_orbit_per_eV_per_atom": 0.25, "dimensions_of_bonding": 3, "is_polar": false, "nearest_neighbours_Å": {"Nb–Mo": 2.73, "Ti–Ir": 2.73, "Ti–Mo": 2.73}, "neighbours": {"Ti": "4 Mo at 2.73 Å, 4 Ir at 2.73 Å and 6 Nb at 3.16 Å", "Nb": "4 Mo at 2.73 Å, 4 Ir at 2.73 Å and 6 Ti at 3.16 Å", "Mo": "4 Ti at 2.73 Å, 4 Nb at 2.73 Å and 6 Ir at 3.16 Å", "Ir": "4 Ti at 2.73 Å, 4 Nb at 2.73 Å and 6 Mo at 3.16 Å"}, "lowest_mixture_of_other_formulas": [{"formula": "Ti4MoIr3", "space_group": "I4/mmm", "share_of_atoms": 0.5, "formation_energy_eV_per_atom": -0.863, "structure_is_from": "Alexandria"}, {"formula": "Nb3Ir", "space_group": "Pm-3n", "share_of_atoms": 0.25, "formation_energy_eV_per_atom": -0.487, "structure_is_from": "the Materials Project"}, {"formula": "NbMo3", "space_group": "Fm-3m", "share_of_atoms": 0.25, "formation_energy_eV_per_atom": -0.089, "structure_is_from": "OQMD"}], "energy_above_that_mixture_meV_per_atom": -4}, "structure": {"cell": {"a": 6.31}, "sites": [["Ti", "4a", 0, 0, 0], ["Nb", "4b", 0.5, 0.5, 0.5], ["Mo", "4c", 0.25, 0.25, 0.25], ["Ir", "4d", 0.75, 0.75, 0.75]], "relaxed_in": "r²SCAN", "before_relaxation": {"source": "a calculated one from the Open Quantum Materials Database", "space_group": "F-43m", "cell": {"a": 6.335}, "sites": [["Ti", "4a", 0, 0, 0], ["Nb", "4b", 0.5, 0.5, 0.5], ["Mo", "4c", 0.25, 0.25, 0.25], ["Ir", "4d", 0.75, 0.75, 0.75]]}}, "notes_on_the_results": {"notes": ["No lower state came from starting with parallel spins."]}, "run_times": {"relaxation_and_ground_state": ["The learned potential PET-MAD, first guess at the structure, which DFT may not use (4 atoms): 16 s on 4 vCPUs (AMD EPYC).", "r²SCAN single point, 4 runs (4 atoms): from 4 s (8×8×8 k-mesh, light settings) to 6 s (8×8×8 k-mesh, spin-polarised, light settings) on 4 vCPUs (AMD EPYC), summing to 21 s.", "r²SCAN relaxation, 2 runs (4 atoms): 8 s (9×9×9 k-mesh, 5 steps) and 15 s (15×15×15 k-mesh, 4 steps) on 4 vCPUs (AMD EPYC).", "r²SCAN single point with band energies, 4 runs (4 atoms, 9×9×9 k-mesh): from 5 s (bands at 12 k-points) to 18 s (bands at 378 k-points) on 4 vCPUs (AMD EPYC), summing to 39 s.", "r²SCAN single point with density of states (4 atoms, 13×13×13 k-mesh): 11 s on 4 vCPUs (AMD EPYC).", "r²SCAN+SOC single point with density of states (4 atoms, 13×13×13 k-mesh): 12 s on 16 vCPUs (AMD EPYC).", "Together these used 11 vCPU-minutes."]}}